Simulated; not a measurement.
{"formula": "Y2CuP", "space_group": "Amm2", "property": "optical response and colour of a metal", "method": {"name": "r²SCAN", "program": "dft", "known_error": "In our tests on 21 metals, its reflectance near 633 nm missed the measured one by 4 percentage points in the median, but by 19 to 28 in copper, TiN and AuAl₂, and in an earlier test by 38 in VN."}, "notes": ["The spectrum is that of independent particles, without local fields or spin–orbit coupling. The free electrons' damping isn't calculated, but taken as 0.1 eV. The transitions between bands are smeared by 0.1 eV, and their lifetimes, which would smooth peaks and dips, are left out.", "A reflectance is a flat surface's at normal incidence, and the colour is that of its mirror reflection in daylight. They and ε are means over polarisations. The film is free-standing and has that mean ε, and the sunlight is AM1.5G. The sphere is far smaller than the wavelength, and a value for a range is a mean over photon energy. The dip is the lowest clear local minimum from 390 to 750 nm, and its place is only rough.", "r²SCAN puts the filled d bands of Cu too high, so any transitions from them begin too low, in a true metal by some tenths of an eV. These are the figures of the magnetic order that is given, and can change much with that order. The plasma energy and colour can be far off if the moments are false.", "The lowest plasmon is taken as the first energy at which ε₁ rises through zero with an ε₂ under 2, or under 5 if that zero is sharp. The strongest peak of energy loss can lie far higher. Over 8 eV ε₁ often grazes zero, so the plasmon can be many eV wide, and another zero could have counted. Its energy hasn't been tested against measurement.", "The remaining notes are on the crystal's structure and ground state.", "r²SCAN can give a metal moments that are too large, or that the real one lacks, and can choose the wrong order."], "values": {"unscreened_plasma_energy_of_free_electrons_eV": 2.98, "least_unscreened_plasma_energy_over_polarisations_eV": 2.0, "polarisation_of_plasmon_and_onset": "along b", "lowest_plasmon_eV": 15.33, "interband_onset_eV": null, "reflectance_percent": {"450 nm": 36, "550 nm": 35, "633 nm": 43, "650 nm": 44}, "permittivity_at_633_nm": {"ε1": 2.4, "ε2": 12}, "dip_in_reflectance": {"wavelength_nm": 500, "reflectance_percent": 33}, "interband_ε2": {"0.5 eV": 29, "0.75 eV": 18, "1 eV": 14, "1.25 eV": 11, "1.5 eV": 14, "2 eV": 12, "3 eV": 12, "5 eV": 8.0}, "colour_CIELAB": {"L*": 67, "a*": 7, "b*": 1, "C*": 7}, "sunlight_absorbed_by_an_opaque_piece_percent": 57, "daylight_through_a_10_nm_film_percent": 42, "width_of_hyperbolic_range_eV": 0.0, "absorption_of_a_small_sphere_in_water_um2_per_um3": {"400 to 700 nm": 15, "700 to 1350 nm": 7.1}, "mean_interband_ε2_from_800_to_2500_nm": 15}, "structure": {"cell": {"a": 3.957, "b": 3.978, "c": 10.643}, "sites": [["Y", "2a", 0, 0, 0], ["Y", "2b", 0.5, 0, 0.2862], ["Cu", "2a", 0, 0, 0.7107], ["P", "2b", 0.5, 0, 0.5707]], "relaxed_in": "r²SCAN", "starting_structure": "a calculated one from the Alexandria database"}, "ground_state": {"method": "r²SCAN", "program": "dft", "energy_above_hull_meV_per_atom": 89, "magnetic_order": "ferromagnetic"}, "notes_on_the_results": {"notes": ["The free electrons' plasma energy is 2.98 eV (3.2 along a, 3.5 along b and 2.0 along c). The plasmon is given for light polarised along b, where the crystal conducts best. That polarisation's ε₁ first rises through zero at 1.03 eV, but with an ε₂ of 12 that is too damped to count as a plasmon. The lowest zero that is sharp, or has little loss, is the plasmon at 15.33 eV.", "Up to 8 eV, the mean ε₂ of the transitions between bands has local peaks of 33 at 0.4 eV, 16 at 1.7 eV and 12 at 3.0 eV. For light polarised along b, the ε₂ of the transitions between bands is already over 1 at 0.3 eV, the lowest energy that is looked at, so no onset is given. A clear window, in which it stays under 1 just above the plasmon, is looked for only where the plasmon lies under 5 eV.", "At 633 nm, by axis, ε is −0.24 + 12i along a, 4.0 + 12i along b and 3.4 + 13i along c. Depending on the polarisation, it reflects 46% along a, 41% along b and 42% along c, a contrast of 5 points.", "The absorption of a small sphere of it in water has no strong, clear peak between 0.5 and 5 eV, but rises to 47 μm² per μm³ by 5 eV. The sphere's plasmon needs ε₁ near −3.5 and a small ε₂.", "From 5.29 eV to 5.85 eV, ε₁ is negative for one polarisation and positive for another, and that is the widest of several such stretches. But to count as hyperbolic it has to be larger in size than ε₂ in both, and no such range is 0.05 eV wide. Within that stretch it comes nearest at 5.52 eV, where ε is −0.64 + 7.9i along a, 1.6 + 7.8i along b and 2.0 + 8.1i along c."]}, "run_times": {"this_property": ["r²SCAN single point with independent-particle optics (4 atoms, 2,600 k-points, 1,300-point k-mesh for the optics, 60 bands, k·p interpolation between the k-points, spin-polarised): 57 s on 16 vCPUs (AMD EPYC)."]}}